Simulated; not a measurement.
{"formula": "PdAg", "space_group": "P-6m2", "property": "orbital make-up of the electronic states", "method": {"name": "r²SCAN, with Löwdin's projections of the states", "program": "our DFT code", "known_error": "In our tests on 61 crystals, our DFT code and VASP agreed within 0.05 eV on a centre and 1 point on a share nine times in ten, but another choice of orbitals often changes a share by 10 to 60% of itself, and typically moves a centre by 0.1 eV, or by 0.3 for an early metal's d and 0.7 for a metal's p."}, "notes": ["Our DFT code projects the states on free atoms' orbitals, made orthogonal by Löwdin's method, and our own script averages over energy, so counts and shares are approximate.", "A shell's centre is the mean energy of the middle 80% of its filled states, over all its element's atoms, and its marks are the means around their 10% and 90% points. Its count includes its share of the bonds, so a formally empty shell has one too.", "Energies are from the Fermi level, and states are counted down to −12 eV. A shell may have gaps between its marks, so its centre is a mean and needn't be a level. Weight in a distant band can pull a mark far out, and the centre too.", "Densities of states are of both spins, and are converged to about 5%, except beside narrow peaks and in dips. Those at the Fermi level are averaged over about 0.1 eV, so beside a steep edge they take in its tail.", "The rest of the states lies in shells that aren't named, such as most elements' outer s, or in no orbital, as between the atoms. Most metals' empty p shells aren't projected on, so their neighbours' counts and shares take in part of that weight."], "structure": {"cell": {"a": 2.817, "c": 4.653}, "sites": [["Pd", "1a", 0, 0, 0], ["Ag", "1d", "1/3", "2/3", 0.5]], "relaxed_in": "r²SCAN", "starting_structure": "a calculated one from the Materials Project"}, "values": {"filled_shells": {"Pd 4d": {"electrons_per_atom": 9.4, "centre_eV": -2.12, "lower_mark_eV": -4.4, "upper_mark_eV": -0.7}, "Ag 4d": {"electrons_per_atom": 9.9, "centre_eV": -4.43, "lower_mark_eV": -5.7, "upper_mark_eV": -2.4}}, "states_at_the_fermi_level_per_eV_per_atom": 0.49, "mean_states_per_eV_per_atom_in_ranges_from_the_fermi_level": {"−1.5 to 0 eV": 1.38, "−0.3 to 0 eV": 0.52, "0 to 0.3 eV": 0.35, "0 to 1.5 eV": 0.29}, "shares_at_the_fermi_level_percent": {"Pd 4d": 74, "Ag 4d": 3, "the rest": 23}, "states_at_the_fermi_level_per_eV_per_atom_of_its_element": {"Pd 4d": 0.72, "Ag 4d": 0.034}}, "ground_state": {"method": "r²SCAN", "program": "our DFT code", "energy_above_hull_meV_per_atom": 12, "magnetic_order": "none"}, "notes_on_the_results": {"notes": ["Within 1.5 eV of the Fermi level the density of states, per eV and atom and averaged over about 0.1 eV, is highest (2.52) at −0.90 eV. It stays above half of that from −2.03 to −0.68 eV, which reaches beyond those 1.5 eV. Within 1.5 eV of the Fermi level it is lowest (0.27) at +0.80 eV.", "The remaining notes are on the crystal's structure and ground state.", "The crystal lies 12 meV per atom above another structure of this formula, one from the Materials Project in space group R-3m."]}, "run_times": {"this_property": ["Our DFT code, r²SCAN single point with density of states (2 atoms, 1,568 k-points, 10,206-point k-mesh for the density of states): 25 s on 4 vCPUs (Intel Xeon)."]}}